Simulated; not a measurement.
{"material": "amorphous Ta₆₄Hf₃₆ oxide", "nominal_atomic_percent": {"Hf": 10.84, "O": 69.88, "Ta": 19.28}, "how_its_cells_were_made": "The learned potential PET-MAD-S 1.6 cooled 6 melts of about 102 atoms (starting temperature 4400 to 4500 K) at 96 to 99 K/ps, with its pressure corrected to DFT's, to 45% of their starting temperature, and then to 300 K in a few ps. VASP, in r²SCAN+rVV10 without spin, then relaxed each glass's atoms and volume at 0 K. Springs kept the hot anions from pairing. So fast a quench leaves more disorder than a real glass has, and the composition may really crystallise or unmix.", "cell": "Number 1 of 6. One cell's values scatter about the glass's.", "atoms_in_the_cell": {"Hf": 11, "O": 72, "Ta": 20}, "structure": {"method": "A learned potential's quench, last relaxed in r²SCAN+rVV10 by our DFT code.", "cubic_cell_side_angstrom": 11.234, "positions_angstrom": {"Hf": [[6.98, 4.4, 0.32], [9.75, 1.43, 6.49], [1.57, 3.52, 3.33], [4.92, 2.51, 9.1], [5.28, 7.33, 0.79], [0.04, 10.35, 4.76], [7.47, 4.36, 7.87], [1.74, 6.22, 1.36], [8.35, 6.64, 4.87], [9.8, 5.38, 2.2], [7.45, 9.37, 6.52]], "O": [[7.28, 9.18, 8.53], [8.78, 7.84, 0.15], [10.08, 5.68, 4.34], [1.13, 8.05, 8.47], [4.35, 9.57, 4.27], [4.65, 11.13, 10.75], [6.67, 6.31, 10.97], [3.12, 8.22, 6.44], [5.99, 0.08, 3.02], [4.78, 9.24, 1.71], [3.5, 6.85, 0.23], [5.66, 8.17, 6.58], [11.11, 9.37, 6.44], [4.0, 5.96, 5.23], [4.57, 9.79, 8.3], [5.36, 5.22, 1.51], [5.18, 1.65, 5.11], [8.51, 1.06, 2.02], [7.59, 1.91, 4.49], [3.12, 2.38, 2.61], [1.22, 2.51, 8.55], [0.52, 4.77, 2.2], [3.44, 3.82, 8.97], [8.05, 2.45, 7.08], [1.08, 4.13, 5.12], [10.95, 7.13, 1.65], [9.92, 2.93, 5.08], [7.48, 11.02, 10.59], [2.59, 4.35, 0.51], [2.3, 7.89, 2.45], [1.13, 6.54, 10.72], [5.87, 10.69, 6.14], [5.53, 7.33, 2.88], [6.06, 0.77, 8.42], [10.53, 0.99, 8.33], [10.52, 3.36, 7.38], [9.84, 1.57, 10.79], [10.27, 9.15, 3.49], [8.84, 3.71, 2.84], [8.57, 6.95, 2.78], [1.29, 10.77, 9.27], [6.08, 2.75, 1.56], [7.22, 8.65, 4.56], [8.92, 3.75, 9.27], [8.92, 7.91, 6.37], [1.81, 10.32, 3.96], [5.1, 3.7, 3.57], [5.7, 2.97, 7.29], [8.63, 5.1, 6.31], [2.84, 11.14, 6.73], [6.05, 8.6, 10.55], [2.76, 9.17, 10.49], [3.65, 6.7, 8.62], [0.39, 3.82, 10.4], [7.95, 6.18, 8.76], [8.21, 0.01, 6.61], [4.16, 2.62, 11.11], [11.09, 6.16, 6.98], [5.85, 5.54, 7.36], [3.09, 5.06, 2.78], [2.56, 10.71, 1.33], [9.79, 0.45, 4.53], [0.11, 2.17, 2.89], [7.68, 9.39, 2.01], [3.19, 1.19, 9.09], [6.43, 3.69, 9.78], [10.11, 10.08, 0.84], [1.71, 1.48, 11.17], [0.5, 0.75, 6.13], [8.81, 4.86, 0.58], [9.61, 8.25, 9.0], [6.67, 5.64, 4.56]], "Ta": [[6.08, 1.92, 3.48], [7.82, 7.66, 9.81], [10.7, 7.92, 7.57], [10.46, 2.78, 9.34], [4.06, 9.79, 6.36], [5.86, 10.31, 9.57], [4.12, 3.56, 1.57], [1.42, 0.74, 7.88], [3.01, 9.55, 2.73], [2.22, 3.09, 10.25], [9.55, 2.07, 3.38], [2.38, 7.51, 9.76], [10.62, 4.61, 5.95], [5.04, 5.62, 3.7], [4.53, 6.72, 6.92], [9.56, 8.46, 1.86], [6.18, 9.41, 3.11], [2.7, 11.12, 10.66], [8.93, 0.23, 0.41], [6.51, 1.35, 6.54]]}}, "density": {"method": "The volume that VASP's r²SCAN+rVV10 gave after the learned potential's quench.", "known_error": "It was 4% from the measured density (root mean square) in 45 oxide glasses and dense films.", "g_per_cm3": 7.89}, "thermal_conductivity": {"method": "Calculated by the harmonic theory of Allen and Feldman, in r²SCAN+rVV10 without spin, by our plane-wave PAW DFT code. That relaxed the cell's atoms again at its volume, to 0.003 eV/Å, and found its force constants by perturbation theory, at 500 eV and Γ. They were interpolated to 4×4×4 wavevectors, with the long-ranged forces of the Born charges. A mode's diffusivity sums its couplings to the others by the heat flux, and we gave that sum's delta function a Gaussian's standard deviation of 1.1 meV, which is four spacings of the lower half of the modes. The modes have Bose–Einstein statistics, and the structure is frozen at every temperature. Anharmonicity, the long free paths of sound waves, any electrons' heat and a film's interfaces are left out.", "known_error": "It usually reads low, and it failed its check on films. For about 55 bulk oxide glasses at room temperature, it gave a median 0.8 of the measured value, and 0.65 to 1.1 for eight in ten. About a quarter of those were measured as diffusivities, which we multiplied by our own heat capacities. For 19 oxide and nitride films the median was 0.8 too, but that range was 0.5 to 1.6, and it predicted the changes between one laboratory's films no better than assuming none. In–Zn and In–Ga–Zn oxides read 0.45 to 0.75, and no oxide of Hf or Zr could be checked. Other temperatures are nearly unchecked, and the cold values can be much lower still, as Si₃N₄'s was at 100 K.", "at_300_k_w_per_m_k": 0.708, "along_x_y_and_z_at_300_k_w_per_m_k": [0.656, 0.709, 0.758], "by_temperature_w_per_m_k": {"100 K": 0.373, "150 K": 0.5, "200 K": 0.592, "250 K": 0.659, "300 K": 0.708, "400 K": 0.771, "500 K": 0.808, "600 K": 0.831}}, "dielectric_response": {"method": "Perturbation theory in r²SCAN+rVV10 by our DFT code, on a shifted 2×2×2 mesh, with the ions' part from the harmonic modes at Γ. One soft mode can dominate that part in a cell.", "known_error": "These weren't themselves checked against measurements. In 356 oxide cells both constants were a median 2% above those of a method in VASP, whose static constant erred by about 25% against measured oxides. That one was 1.6 to 1.8 times too high for five of nine films with much La or Zr, and only 0.4 to 0.6 of the four highest measured constants, those of Nb₂O₅, SrTa₂O₆, LaLuO₃ and a bismuth borate.", "electronic_dielectric_constant": 4.17, "static_dielectric_constant": 16.0, "mean_born_charges_e": {"Hf": 5.09, "O": -2.44, "Ta": 5.98}}, "run_times": ["r²SCAN+rVV10 relaxation, perturbation theory with a field and Allen–Feldman sums in our DFT code (103 atoms): 917 s on 16 vCPUs (AMD EPYC)."]}